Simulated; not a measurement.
{"formula": "(H3O)Zr2(PO4)3", "space_group": "C2", "property": "orbital make-up of the electronic states", "method": {"name": "r²SCAN, with Löwdin's projections of the states", "program": "our DFT code", "known_error": "In our tests on 61 crystals, our DFT code and VASP agreed within 0.05 eV on a centre and 1 point on a share nine times in ten, but another choice of orbitals often changes a share by 10 to 60% of itself, and typically moves a centre by 0.1 eV, or by 0.3 for an early metal's d and 0.7 for a metal's p."}, "notes": ["Our DFT code projects the states on free atoms' orbitals, made orthogonal by Löwdin's method, and our own script averages over energy, so counts and shares are approximate.", "A shell's centre is the mean energy of the middle 80% of its filled states, over all its element's atoms, and its marks are the means around their 10% and 90% points. Its count includes its share of the bonds, so a formally empty shell has one too.", "What a shell has below the lowest energy that is counted, as in the 2s bands of N, O and F, is left out, so its count can be short.", "Energies are from the valence-band top, and states are counted down to −12 eV. A shell may have gaps between its marks, so its centre is a mean and needn't be a level. Weight in a distant band can pull a mark far out, and the centre too.", "The shares of the highest filled and the lowest empty state are means over any states that are degenerate with them. Those within 0.3 eV can differ, since a flatter band nearby can outweigh that state.", "The rest of the states lies in shells that aren't named, such as most elements' outer s, or in no orbital, as between the atoms. Most metals' empty p shells aren't projected on, so their neighbours' counts and shares take in part of that weight.", "The remaining notes are on the crystal's structure and ground state.", "The gap in r²SCAN is typically 20 to 30% too narrow, by our tests."], "values": {"filled_shells": {"Zr 4d": {"electrons_per_atom": 1.7, "centre_eV": -3.9, "lower_mark_eV": -7.3, "upper_mark_eV": -1.2}, "H 1s": {"electrons_per_atom": 0.4, "centre_eV": -8.69, "lower_mark_eV": -9.2, "upper_mark_eV": -6.0}, "P 3p": {"electrons_per_atom": 1.0, "centre_eV": -5.03, "lower_mark_eV": -6.0, "upper_mark_eV": -2.4}, "O 2p": {"electrons_per_atom": 5.0, "centre_eV": -2.88, "lower_mark_eV": -6.9, "upper_mark_eV": -0.5}}, "shares_within_0.3_eV_of_the_valence_band_top_percent": {"O 2p": 98, "Zr 4d": 1, "the rest": 1}, "shares_within_0.3_eV_of_the_conduction_band_bottom_percent": {"Zr 4d": 80, "O 2p": 9, "P 3p": 5, "H 1s": 1, "the rest": 5}, "shares_of_the_highest_filled_state_percent": {"O 2p": 99, "the rest": 1}, "shares_of_the_lowest_empty_state_percent": {"Zr 4d": 79, "O 2p": 7, "P 3p": 5, "H 1s": 2, "the rest": 7}}, "structure": {"cell": {"a": 15.258, "b": 8.802, "c": 9.42, "beta": 123.02}, "sites": [["Zr", "4c", 0.0976, 0, 0.3038], ["Zr", "4c", 0.1024, 0.5018, 0.8054], ["H", "4c", 0.1819, 0.4255, 0.1539], ["H", "4c", 0.2099, 0.8874, 0.6398], ["H", "4c", 0.2289, 0.0559, 0.7281], ["P", "2a", 0, 0.2901, 0], ["P", "2b", 0, 0.2096, 0.5], ["P", "4c", 0.1421, 0.8552, 0.0017], ["P", "4c", 0.1426, 0.6376, 0.4965], ["O", "4c", 0.0542, 0.5702, 0.3306], ["O", "4c", 0.0553, 0.9317, 0.838], ["O", "4c", 0.0631, 0.1941, 0.1597], ["O", "4c", 0.0634, 0.3088, 0.6582], ["O", "4c", 0.0749, 0.1096, 0.479], ["O", "4c", 0.0782, 0.3906, 0.9867], ["O", "4c", 0.1221, 0.8761, 0.1434], ["O", "4c", 0.1238, 0.6185, 0.6393], ["O", "4c", 0.1458, 0.6856, 0.9695], ["O", "4c", 0.1493, 0.8116, 0.4752], ["O", "4c", 0.2426, 0.9484, 0.7519], ["O", "4c", 0.2467, 0.5661, 0.5469], ["O", "4c", 0.2468, 0.9291, 0.0576]], "relaxed_in": "r²SCAN", "starting_structure": "a calculated one from the Materials Project"}, "ground_state": {"method": "r²SCAN", "program": "our DFT code", "energy_above_hull_meV_per_atom": 2, "magnetic_order": "none"}, "notes_on_the_results": {"notes": ["The remaining notes are on the crystal's structure and ground state.", "The crystal's relaxation began in space group P1 with 42 atoms in the primitive cell, and ended within 0.03 Å of the higher symmetry of space group C2."]}, "run_times": {"this_property": ["Our DFT code, r²SCAN single point with density of states (42 atoms, 4×4×4 k-mesh, 504-point k-mesh for the density of states): 9.5 min on 16 vCPUs (Intel Xeon)."]}}